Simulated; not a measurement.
{"formula": "LiVRuSi", "space_group": "F-43m", "property": "relaxed structure and formation energy", "method": {"name": "r²SCAN", "program": "dft", "known_error": "On alloys and other crystals with few anions or none in our tests, it missed measured formation enthalpies by 0.05 eV per atom and volumes by 1.5% on average. Its competing phases and elements may have used any of our builds. Put on one zero, their energies agreed within 0.13 meV per atom in nine of ten, but about one magnetic run in fifty ended in another state."}, "notes": ["A learned potential took the relaxation's first steps, and DFT finished it. No distortion of lower symmetry was looked for, except any that an order of spins or orbitals brings, so the crystal may be unstable against one.", "The hull is built from a list of measured and predicted phases of these elements, in the same method. Most of those were relaxed by a learned potential and then loosely by DFT, which in a few left the potential's cell as it was.", "In our tests the cohesive energies of 22 transition metals missed by 0.4 eV per atom on average, and a compound carries its elements' errors in proportion.", "The formation energy is relative to bcc Li, bcc V, hcp Ru and diamond Si.", "Our list of phases has no other structure of this formula, so none was compared.", "In an intermetallic compound, boride, carbide or silicide of a transition metal, the gap in r²SCAN can be too wide as well as too narrow."], "caution": "Some of these results are doubtful; see the notes after them.", "values": {"formation_energy_eV_per_atom": -0.542, "energy_above_hull_meV_per_atom": 9, "cohesive_energy_eV_per_atom": 4.84, "band_gap_eV": 0.34, "gap_is_direct": false, "least_direct_gap_eV": 1.05, "density_g_per_cm3": 6.3, "volume_Å3_per_atom": 12.33, "magnetic_order": "none", "dimensions_of_bonding": 3, "is_polar": false, "nearest_neighbours_Å": {"Li–Si": 2.52, "Li–V": 2.52, "V–Ru": 2.52}, "neighbours": {"Li": "4 V at 2.52 Å, 4 Si at 2.52 Å and 6 Ru at 2.91 Å", "V": "4 Li at 2.52 Å, 4 Ru at 2.52 Å and 6 Si at 2.91 Å", "Ru": "4 V at 2.52 Å, 4 Si at 2.52 Å and 6 Li at 2.91 Å", "Si": "4 Li at 2.52 Å, 4 Ru at 2.52 Å and 6 V at 2.91 Å"}, "lowest_mixture_of_other_formulas": [{"formula": "Li2RuSi", "space_group": "P4/nmm", "share_of_atoms": 0.5, "formation_energy_eV_per_atom": -0.466, "structure_is_from": "our own calculations"}, {"formula": "V5RuSi2", "space_group": "P-4m2", "share_of_atoms": 0.333, "formation_energy_eV_per_atom": -0.633, "structure_is_by_analogy": true}, {"formula": "Ru2VSi", "space_group": "Fm-3m", "share_of_atoms": 0.167, "formation_energy_eV_per_atom": -0.643, "structure_is_from": "the Materials Project"}], "energy_above_that_mixture_meV_per_atom": 9}, "structure": {"cell": {"a": 5.821}, "sites": [["Li", "4a", 0, 0, 0], ["V", "4c", 0.25, 0.25, 0.25], ["Ru", "4b", 0.5, 0.5, 0.5], ["Si", "4d", 0.75, 0.75, 0.75]], "relaxed_in": "r²SCAN", "before_relaxation": {"source": "a calculated one from the Open Quantum Materials Database", "space_group": "F-43m", "cell": {"a": 5.836}, "sites": [["Li", "4a", 0, 0, 0], ["V", "4c", 0.25, 0.25, 0.25], ["Ru", "4b", 0.5, 0.5, 0.5], ["Si", "4d", 0.75, 0.75, 0.75]]}}, "notes_on_the_results": {"notes": ["With a gap as narrow as this crystal's, r²SCAN can put the wrong valley lowest, as it does in Ge.", "The relaxed crystal is itself among the listed phases, one from Alexandria.", "No moments survive from a start with parallel spins.", "The band gap is indirect, from L to X. The least direct gap lies at a point near k = (0.87, 0.46, 0). Here k is in the reciprocal axes of the conventional cell."]}, "run_times": {"relaxation_and_ground_state": ["The learned potential PET-OMat, first guess at the structure, which DFT may not use (4 atoms): 10 s on 4 vCPUs (Intel Xeon).", "r²SCAN single point, 3 runs (4 atoms): from 3 s (9×9×9 k-mesh) to 4 s (1,024 k-points) on 4 vCPUs (AMD EPYC), summing to 11 s.", "r²SCAN relaxation (4 atoms, 7×7×7 k-mesh, 4 steps): 7 s on 4 vCPUs (AMD EPYC).", "r²SCAN single point with band energies, 2 runs (4 atoms, 432 k-points): 3 s (bands at 29 k-points) and 4 s (bands at 98 k-points) on 4 vCPUs (AMD EPYC).", "Together these used 2.3 vCPU-minutes."]}}